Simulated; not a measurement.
{"formula": "LaHPo", "space_group": "P-6m2", "property": "point defect", "of": {"defect": "Ca on La's site"}, "method": {"name": "HSE06 supercell at one k-point, with the atoms held where r²SCAN left them after a search in PBEsol, and corrected for its size", "program": "VASP 6.6.1, with our DFT code for the band gap and the permittivities, and pydefect 0.10.1 for the correction", "known_error": "Only two deep acceptors' levels were checked, which were 0.06 and 0.13 eV deeper than measured."}, "notes": ["Charges from +1 to −1 were calculated, in a supercell of 48 atoms whose images lie 11.4 Å apart. There, at one mean-value k-point, away from Γ, VASP relaxed ten defect structures with PBEsol, and then, with r²SCAN, the best at each charge that the defect held. A relaxation stops, often at its first step in the second functional, once it is predicted to gain under 4 meV more in the first or 8 meV in the second, and that gain is counted. One that runs out of steps may have up to 50 meV left. The size correction (after Kumagai and Oba) uses a static permittivity of 14.4 to 16.9 by axis.", "This Ca has no valence electron left to give once the defect's charge is −1, so at +1 the further holes are on the host's atoms. Only the nearest neighbours are listed, so longer bonds may be left out.", "The remaining notes are on the crystal's structure and ground state.", "Nearly all the compounds of Po from which the hull is built are copies of like elements' compounds, so a missing competing phase is likelier than usual.", "Without spin–orbit coupling, the gap in r²SCAN of a compound of Pb, Bi or Po can be far wider than the real one, as it is in PbTe and Bi₂Te₃.", "With spin–orbit coupling a gap in r²SCAN is usually too narrow, so it needn't be nearer the real one than the gap without."], "caution": "Some of these results are doubtful; see the notes after them.", "structure": {"cell": {"a": 4.294, "c": 4.568}, "sites": [["La", "1a", 0, 0, 0], ["H", "1c", "1/3", "2/3", 0], ["Po", "1f", "2/3", "1/3", 0.5]], "relaxed_in": "r²SCAN", "starting_structure": "a guess, made by putting other elements into another crystal's structure, with its cell estimated from like compounds, by learned potentials and a fit to DFT's volumes"}, "values": {"host_band_gap_eV": 2.23, "stable_charges": [1, -1], "transition_levels": [{"charges": "+1/-1", "above_valence_band_eV": 0.96, "below_conduction_band_eV": 1.28}]}, "ground_state": {"method": "r²SCAN", "program": "our DFT code", "energy_above_hull_meV_per_atom": 0, "magnetic_order": "none"}, "notes_on_the_results": {"notes": ["VASP then ran HSE06 on three of the defect's structures and on the perfect cell, with the atoms held. Those are the states that were stable in r²SCAN or might become so, and the hybrid hasn't tested any other charge. The valence-band top is the perfect cell's highest level, moved by r²SCAN's step from its k-point to the true top, and the gap of 2.2 eV is HSE06's by our DFT code. These values leave out spin–orbit coupling, which narrows the ground state's gap by 0.59 eV.", "As the Fermi level rises through the gap, the defect's charge goes from +1 to −1. (+1/−1) lies 0.96 eV above the valence-band top and 1.28 eV below the conduction-band bottom. It takes more than one electron at once (negative U), and there the charge 0 lies 0.94 eV higher.", "Counting from the valence-band top, the study from r²SCAN's energies, in the same gap, has (+1/−1) unsettled at 0.94 eV.", "At a charge of −1, it has 3 H at 2.55 Å and 6 Po at 3.36 to 3.39 Å, where La had 3 H at 2.48 Å and 6 Po at 3.37 Å. At a charge of +1, it has 3 H at 2.27 to 2.93 Å and 6 Po at 3.26 to 3.56 Å, where La had 3 H at 2.48 Å and 6 Po at 3.37 Å, and lies 0.3 Å off the site, and one H atom has moved 3.8 Å off its site, and two H have formed a bond of 0.78 Å.", "Much of the conduction-band bottom lies on La, whose 4f levels r²SCAN misplaces, so the defect's levels are less sure than usual. Not every starting structure settled in the search for a distortion that traps a hole at a charge of −1, so a lower state at a charge of 0 may have been missed."]}, "run_times": {"this_property": ["Our DFT code, r²SCAN single point (3 atoms, 135 k-points): 2 s on 4 vCPUs (Intel Xeon).", "Our DFT code, HSE06 single point with band energies (3 atoms, 135 k-points, bands at 4 k-points): 14 s on 16 vCPUs (AMD EPYC).", "Our DFT code, r²SCAN single point with band energies (3 atoms, 7×7×7 k-mesh, bands at 4 k-points): 3 s on 4 vCPUs (AMD EPYC).", "Our DFT code, r²SCAN DFPT Γ-point phonons, permittivity and Born charges with their ground state (3 atoms, 294 k-points, 384-point k-mesh for the field's response in a reduced basis, 1,440-point k-mesh for the sum of the electric susceptibility): 73 s on 4 vCPUs (AMD EPYC).", "pydefect, finite-size charge corrections, 21 runs: 1 to 5 s each on 4 vCPUs, summing to 54 s.", "Its runs, timed or not, include those on the perfect crystal, and the semilocal search for the defect's structures."]}}